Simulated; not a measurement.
{"formula": "Cr5MnIr6", "space_group": "Immm", "property": "plasma frequency and Fermi velocity", "method": {"name": "r²SCAN", "program": "The DFT code and BoltzTraP2 26.3.1", "known_error": "In our tests on 28 metals, its plasma frequencies missed the measured ones by 13% in the median and were mostly too high, most of all in the magnets Fe and FeSn, at 1.7 and 2.6 times the measured."}, "notes": ["BoltzTraP2 interpolated the bands from 14880 irreducible k-points. The sums over the Fermi surface are at 300 K, without spin–orbit coupling. The plasma frequency is Drude's, unscreened. All electrons are taken to have one mean free path λ, which isn't calculated. Correlations that make electrons heavier are left out.", "These are the figures of the magnetic order that is given, and can change much with that order.", "The remaining notes are on the crystal's structure and ground state.", "r²SCAN puts the magnetic metals Cr, Fe and Co too low in energy beside many of their compounds, so one that has been made can seem unstable, most of all where that element is among its competing phases.", "r²SCAN can give a metal moments that are too large, or that the real one lacks, and can choose the wrong order.", "r²SCAN's large moments on Cr made several metals' volumes over 5% too large in our tests."], "values": {"plasma_frequency_eV": 4.13, "rms_fermi_velocity_1e5_m_per_s": 2.72, "resistivity_times_mean_free_path_1e-16_ohm_m2": 8.94, "lowest_plasma_frequency_eV": 3.65, "highest_plasma_frequency_eV": 4.82, "resistivity_times_mean_free_path_along_best_axis_1e-16_ohm_m2": 7.02, "resistivity_times_mean_free_path_along_worst_axis_1e-16_ohm_m2": 10.7}, "structure": {"cell": {"a": 3.834, "b": 7.388, "c": 11.527}, "sites": [["Cr", "2a", 0, 0, 0], ["Cr", "4i", 0, 0, 0.3305], ["Cr", "4j", 0.5, 0, 0.1655], ["Mn", "2d", 0.5, 0, 0.5], ["Ir", "4h", 0, 0.2494, 0.5], ["Ir", "8l", 0, 0.2502, 0.1664]], "relaxed_in": "r²SCAN", "starting_structure": "a calculated one from the Alexandria database"}, "ground_state": {"method": "r²SCAN", "program": "dft", "energy_above_hull_meV_per_atom": 6, "magnetic_order": "antiferromagnetic"}, "notes_on_the_results": {"notes": ["The plasma frequency is 4.82 eV along a, 3.84 along c and 3.65 along b, with a root mean square of 4.13. On their own k-mesh, these sums have 1.20 states per eV and atom at the Fermi level.", "The resistivity times λ is 7.02 × 10⁻¹⁶ Ω m² along a, 10.0 along b and 10.7 along c, with a harmonic mean of 8.94."]}, "run_times": {"this_property": ["r²SCAN single point with band energies, 107 runs (24 atoms, 270 k-points, spin-polarised): from 42 s (bands at 50 k-points) to 9.0 min (bands at 253 k-points) on 16 vCPUs, summing to 4.2 h.", "BoltzTraP2, band interpolation and Boltzmann transport, 5 runs (24 atoms): from 5 s (40 bands, 50 irreducible k-points) to 37 s (44 bands, 1,998 irreducible k-points) on 4 vCPUs (AMD EPYC), summing to 67 s.", "BoltzTraP2, band interpolation and Boltzmann transport, 2 runs (24 atoms, 44 bands): 2.0 min (5,304 irreducible k-points) and 15 min (14,880 irreducible k-points) on 32 vCPUs.", "Together these used 75 vCPU-hours."]}}